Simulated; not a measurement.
{"formula": "SrCu2O2", "space_group": "I4_1/amd", "property": "relaxed structure and ground state", "method": {"name": "LAK", "program": "VASP 6.6.1", "in_general": "The crystal is relaxed with density functional theory in VASP, a plane-wave PAW code, using LAK, a meta-GGA functional, with spin. DFT starts from a learned potential's guess (PET-MAD or PET-OMat) where that lies near the starting structure, and from the starting structure too where the guess goes far. A few collinear magnetic orders are tried wherever a moment survives, and the relaxation keeps the starting symmetry unless such an order lowers it. All this is at 0 K, for perfectly ordered crystals, without zero-point energy, spin–orbit coupling, a Hubbard U or long-range dispersion forces. VASP gives the energies, forces and stresses, and our own optimiser moves the atoms and the cell, with the stress corrected for the finite cutoff."}, "values": {"volume_Å3_per_atom": 15.33, "density_g_per_cm3": 5.35, "formation_energy_eV_per_atom": -1.594, "band_gap_eV": 2.19, "least_direct_gap_eV": 2.19, "magnetic_order": "none"}, "structure": {"origin_choice": 2, "cell": {"a": 5.562, "c": 9.91}, "sites": [["Sr", "4a", 0, 0.75, 0.125], ["Cu", "8d", 0, 0, 0.5], ["O", "8e", 0, 0.25, 0.1252]], "relaxed_in": "LAK", "starting_structure": "a calculated one from the Materials Project", "before_relaxation": {"space_group": "I4_1/amd", "origin_choice": 2, "cell": {"a": 5.451, "c": 9.829}, "sites": [["Sr", "4a", 0, 0.75, 0.125], ["Cu", "8d", 0, 0, 0.5], ["O", "8e", 0, 0.25, 0.1248]]}}, "notes_on_the_results": {"notes": ["Relaxed SrCu₂O₂: space group I4_1/amd, 10 atoms in the primitive cell, 15.33 Å³ per atom, 5.35 g/cm³", "Neighbours: Sr has 6 O (2 at 2.48 and 4 at 2.78 Å, the nearest two 180° apart) [SrO₆ octahedron, uneven bonds]. Cu has 2 O at 1.86 Å (180° apart) and 2 Cu at 2.78 Å. O has 2 Cu at 1.86 Å (97° apart) and 3 Sr (1 at 2.48 and 2 at 2.78 Å). The shortest Sr–Cu distance is 3.35 Å and Sr–Sr 3.72 Å.", "Formation energy: −1.594 eV per atom, from fcc Sr (space group Fm-3m), fcc Cu (space group Fm-3m) and O₂ molecules.", "Magnetism: no moments survive from a start with parallel spins.", "Band gap (LAK): 2.19 eV, direct, at Γ."]}, "run_times": {"this_calculation": ["VASP, LAK single point, 2 runs (10 atoms): 92 s (32 k-points, spin-polarised, light settings) and 4.2 min (147 k-points) on 4 vCPUs.", "The learned potential PET-OMat, finite-difference Hessian to precondition DFT's relaxation (10 atoms): 8 s on 4 vCPUs (AMD EPYC).", "VASP, LAK relaxation (10 atoms, 32 k-points, 4 steps): 7.7 min on 4 vCPUs (AMD EPYC).", "VASP, LAK single point with band energies (10 atoms, 75 k-points, bands at 64 k-points): 7.0 min on 4 vCPUs (AMD EPYC).", "Together these used 83 vCPU-minutes."]}}